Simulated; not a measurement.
{"title": "A matched pair for the selective deposition of Mo: MoCl₅, with EtOH as the inhibitor, on oxidised Ru and on SiO₂", "precursor": "MoCl₅ [molybdenum pentachloride]", "inhibitor": "EtOH [ethanol]", "co-reactant": "H₂ [hydrogen]", "series": ["Selective deposition: MoCl₅ [molybdenum pentachloride], after EtOH [ethanol], on two surfaces. The first is each member in turn, and the second is amorphous SiO₂ with 4.1 OH per nm²", "Selective deposition: MoCl₅ [molybdenum pentachloride], after each inhibitor, on two surfaces. The first is a disordered RuO₂ layer on Ru(0001), with 3.8 OH per nm² (a model of ruthenium's native oxide), and the second is amorphous SiO₂ with 4.1 OH per nm²"], "method": "Plane-wave PAW DFT, on periodic slabs. Learned potentials quenched any glass and proposed the poses and paths, and r²SCAN+rVV10 refined the lowest, so it gives the structures, bond lengths and charges. The other functionals' energies are single points on those structures, with hybrids only where the slab has a gap. A lower pose or path may exist, and only a few sorts of first reaction were searched. On a layer those were up to three sorts at what is left of the surface, and one attack on the inhibitor.", "known_errors": "Such calculations failed our test of whether they predict a measured selectivity. A kinetic rule, which we fixed beforehand, turned their energies into a call of growth on one surface, on the other, or with no selectivity. It was right for 22 of 50 published cases (44%), where always saying “no selectivity” is right for 25. Of the 25 selective cases it got 6 and had 3 backwards, and it called 9 of the other 25 selective. Where all the functionals agreed it was right for 19 of 38. On 24 further cases it got 11, as does that same guess. This tests the slabs, the energies and that rule together, and says nothing of any one energy's accuracy. The simpler comparisons of rates that are given here weren't tested themselves, and neither they nor the methods' agreement should be read as a forecast of whether or where a film grows. Each surface is one small, ideal patch, which is taken to stay as it is. A rate is that of the most reactive site that was found, however scarce, so a face with few such sites can seem as reactive as one with many. Steps, grain boundaries, dirt, later reactions, the precursor's decomposition in the gas and the growth of nuclei are left out, so a ratio of first steps' rates isn't a film's selectivity. This method's transition states missed our check against measurements: r²SCAN+rVV10 put 18 of 19, mostly of small molecules on silicon and metals, lower against the gas than experiments do, and was off by 0.38 eV on average (76% of their mean size, or 3.7 decades in a rate at 250 °C), and rev-vdW-DF2 by 0.30 eV (59%). A second check judged r²SCAN+rVV10's mean errors by pass marks that we fixed beforehand. Its measurements are mostly of small molecules, and its desorptions mostly of weakly bound ones, near 200 K. The 55 free-energy barriers to desorption from metals were 22% off, mostly too high, which passes, but is no better than guessing one value for all (rev-vdW-DF2 was 30% off, mostly too low, and misses). Without Au and Ag r²SCAN+rVV10's error is 32%, which would miss. The 31 on bare oxides and graphite were 18% off, which passes (rev-vdW-DF2 was 29% off, and misses). The 20 prefactors of desorption were 1.5 decades off, mostly too high, which only just passes, but is no better than guessing one value for all. The 16 free-energy barriers to a first reaction on metals were 26% off, mostly too low, which misses (rev-vdW-DF2 was 26% off, mostly too low, and misses). The 14 free-energy barriers to a layer's decomposition on metals were 51% off, mostly too high, which misses, and is no better than guessing one value for all (rev-vdW-DF2 was 50% off, and misses). The worst was four times too high, in a perfect layer that left its fragments no free site, and 3 more layers gave no value. The 10 chances that a precursor reacts at a collision were 4.2 decades off, too high in 8, which misses, and is no better than guessing one value for all (rev-vdW-DF2 was 4.0 decades off, too high in 8, and misses). About half of those references are our estimates from the dose that saturates a face, whereas the calculation is for its best site. The 12 chances that H₂ or CH₄ reacts at a collision with a metal were 1.6 decades off, too high in 12, which passes (rev-vdW-DF2 was 1.0 decades off, too high in 10, and passes). The 43 full layers' densities were 27% off, which misses. On metals the outcome was right for 42 of 43 molecules that react on heating, and 18 of 27 that leave whole, which misses. Another 5 of its slowest cases hadn't ended. No rate was checked for a precursor of Mo, Ru or Hf, on a native oxide, or for any precursor on a layer. The SiO₂ slab isn't in its lowest form. The values here count from the slab as it was prepared, unless they say otherwise.", "definitions": "Energies are electronic ones, in eV, with no zero-point term. A binding energy, a top and a reaction energy count from the surface and the molecule apart, and are negative where they lie lower. A reaction's top is its highest saddle, or what stands in for one, and its products may lie higher still. Its barrier is that top above the whole molecule's bound state, as it's given. No barrier was searched between that state and the gas or a path's start, so the desorption barrier is taken as the binding's size. A reaction's values are those of the site where its path was followed, and its product may lie lower at another. A table of the fastest reaction's rates takes each method's own fastest at each temperature. But on a layer each reaction's way in from the gas was followed too, and gives the top where it's the harder step. A layer's loss counts from the intact layer, with any co-reactant apart. It's that of one of the better-held molecules, so a weaker one may go sooner, and the last ones later. A method that has no value for it is given r²SCAN+rVV10's in the fates. Those and the uptakes are a freshly dosed layer's, before any co-reactant. A star marks what is bound to the surface, and ·H a molecule or ligand that has taken up a hydrogen.", "rates": {"about": "Rates are by transition-state theory, from each named method's energies on r²SCAN+rVV10's structures, with a value for each temperature. The spread is the range of the methods' logarithms. rev-vdW-DF2 and optB88-vdW are close kin, so their agreement shows little. Gases are ideal, with their translation, rigid rotation, symmetry number and spin. Calculated vibrations are r²SCAN+rVV10's harmonic ones, of the whole molecule and of the surface's light atoms that it engages. A small imaginary one counts as real, and any under 50 cm⁻¹ is raised to that. Vibrations from the clean face are r²SCAN+rVV10's harmonic ones for the same sort of state without the inhibitor, so they leave out any entropy that crowding takes. Estimated vibrations come from a rule of ours, which turns a gas's rigid motions into soft vibrations and is fitted to calculated ones, so their prefactors are only typical ones. On 919 calculated states, most of them outside that fit, it misses the free energy's thermal part by 12% on average (about 13-fold in a rate at 280 °C), and by far more with bulky ligands, so it's shifted to match a like calculated state where there is one. Every site is taken to cover 0.2 nm², to match the calculated one, to ignore its neighbours and to trap each molecule that strikes it while it's empty. Desorption follows from that by detailed balance. “At once” marks a constant over kT/h, about 10¹³ s⁻¹, where this theory fails and no spread is given. A reaction's rate is how fast an unreacted site is converted for good, if that were its only reaction. A product can fall back until its by-product leaves, or until a further step uses it up, which is assumed to take a second. Only the time that a site spends unreacted is counted, so a rate can exceed that step's. A reaction with no barrier, whose product lies below the bound molecule, is taken straight from the gas, with no wait as that molecule, so its rate is an upper limit. A layer's group that leaves as a molecule counts as lost only once it's in the gas. The rate includes the wait for a molecule, so it can't exceed the collisions, and methods that all reach that limit may still differ on the barrier. Tunnelling, other conformers and a weakly bound molecule's free gliding are left out, so the spread isn't the whole error. These are single steps on an ideal face, and not rates of growth.", "celsius": [250, 400, 550], "pressures_Pa": {"precursor": 10, "inhibitor": 100, "co-reactant": 100}}, "surfaces": {"oxidised Ru": {"is": "a disordered RuO₂ layer on Ru(0001), with 3.8 OH per nm² (a model of ruthenium's native oxide)", "note": "This is one patch of 1.6 nm², whose sites differ from each other and from other patches', and it has many forms of much the same energy. Its thickness and oxygen content were set, and not calculated. In r²SCAN+rVV10 some of its Ru have weak moments, which weren't checked against a measurement.", "work_function_eV": {"r²SCAN+rVV10": 5.54}}, "SiO₂": {"is": "amorphous SiO₂ with 4.1 OH per nm²", "note": "This is one patch of 1.5 nm² of one glass, whose sites differ from each other and from other patches'. It has strained small rings, and hollows about 5 Å deep.", "slab's_band_edges_from_the_vacuum_eV": {"r²SCAN+rVV10": {"highest_filled": -8.15, "lowest_empty": -1.93}, "HSE06-D3(BJ)": {"highest_filled": -9.09, "lowest_empty": -1.75}}}}, "precursor_on_the_clean_surfaces": {"oxidised Ru": {"cell": "1.57 nm², 132 atoms before the gas, 1×1 k-points and 540 eV", "doubts": ["Some of these results are doubtful; see the notes after them."], "whole_molecule": {"held_by": "1 bond between its Mo and the face's O, 2 bonds between its Cl and the face's Ru and 1 hydrogen bond between its Cl and the face's H", "shortest_distances_Å": {"its Mo to the face's O": 1.87, "its Cl to the face's Ru": 2.32, "its Cl to the face's H": 2.2}, "its_most_stretched_bond": "Mo–Cl, by 16%", "bader_charge_of_the_bound_molecule_e": -0.17, "binding_energy_eV": {"r²SCAN+rVV10": -2.69, "rev-vdW-DF2": -2.16, "optB88-vdW": -2.38, "spread": "0.53 eV (20%)"}, "vibrations": "calculated", "desorption": {"log10_prefactor_per_second_at_400_C": 18.1, "log10_rate_constant_per_second": {"r²SCAN+rVV10": [-6.6, -1.1, 2.4], "rev-vdW-DF2": [2.9, 5.7], "optB88-vdW": [-3.6, 1.3, 4.3]}}}, "fastest_reaction_by_r²SCAN+rVV10_at_400_C": {"equation": "MoCl₅ → MoCl₄* + Cl*", "doubts": ["Some of these results are doubtful; see the notes after them."], "sort": "scission of its Mo–Cl bond", "lengths_at_its_top_Å": {"Mo–Cl, parting": 3.28}, "bader_charge_of_the_gas's_atoms_at_its_end_e": -0.11, "reaction_energy_eV": {"r²SCAN+rVV10": -2.77, "rev-vdW-DF2": -2.17, "optB88-vdW": -2.41, "spread": "0.60 eV (22%)"}, "vibrations": "calculated", "log10_prefactor_per_second_at_400_C": 12.3, "notes_on_the_results": {"doubts": ["By r²SCAN+rVV10 at 400 °C its product mostly falls back, so its rate rests on the assumed further step, and would be higher if that is quicker.", "Another proposed path, which might be lower, came to nothing in DFT."]}}, "notes_on_the_results": {"doubts": ["The face has rearranged under the bound molecule, in that 1 of its Ru–O bonds parted. The binding includes that, and no barrier to it was searched for.", "In r²SCAN+rVV10 the sizes of the face's moments grow by 3 μB in all under the bound molecule, and the binding includes that change."]}}, "SiO₂": {"cell": "1.45 nm², 101 atoms before the gas, 1×1 k-points and 540 eV", "whole_molecule": {"held_by": "1 bond between its Mo and the face's O and 1 hydrogen bond between its Cl and the face's H", "shortest_distances_Å": {"its Mo to the face's O": 2.28, "its Cl to the face's H": 2.11}, "bader_charge_of_the_bound_molecule_e": -0.04, "binding_energy_eV": {"r²SCAN+rVV10": -1.08, "rev-vdW-DF2": -0.9, "optB88-vdW": -1.18, "HSE06-D3(BJ)": -1.15, "spread": "0.28 eV (26%)"}, "vibrations": "calculated", "desorption": {"log10_prefactor_per_second_at_400_C": 17.6, "log10_rate_constant_per_second": {"r²SCAN+rVV10": [8.3, 10.4, 11.7], "rev-vdW-DF2": [10.0, 11.7, 12.8], "optB88-vdW": [7.4, 9.7, 11.1], "HSE06-D3(BJ)": [7.6, 9.9, 11.3], "spread": [2.6, 2.0, 1.7]}}}, "fastest_reaction_by_r²SCAN+rVV10_at_400_C": {"equation": "O–H* + MoCl₅ → O–MoCl₄* + HCl", "doubts": ["Some of these results are doubtful; see the notes after them."], "sort": "exchange of its Cl with the face's O–H", "lengths_at_its_top_Å": {"O–H, parting": 1.83, "H–Cl, forming": 1.31, "Mo–O, forming": 1.96}, "reaction_energy_with_the_by_product_in_the_gas_eV": {"r²SCAN+rVV10": -0.2, "rev-vdW-DF2": -0.15, "optB88-vdW": -0.4, "HSE06-D3(BJ)": -0.35, "spread": "0.25 eV (125%)"}, "the_same_with_the_product_settled_to_a_lower_form_which_the_rates_do_not_use_eV": {"r²SCAN+rVV10": -0.67, "rev-vdW-DF2": -0.5, "optB88-vdW": -0.65, "HSE06-D3(BJ)": -0.72, "spread": "0.22 eV (33%)"}, "desorption_barrier_of_the_by_product_eV": {"r²SCAN+rVV10": 0.34, "rev-vdW-DF2": 0.31, "optB88-vdW": 0.4, "HSE06-D3(BJ)": 0.37, "spread": "0.09 eV (26%)"}, "vibrations": "calculated", "log10_prefactor_per_second_at_400_C": 13.3, "notes_on_the_results": {"doubts": ["Another proposed path, which might be lower, came to nothing in DFT."]}}, "other_reactions": [{"equation": "MoCl₅ → MoCl₄* + Cl*", "no_result": "DFT followed it, but its top, its product or its rate was unsound, so its values are left out. As calculated it wasn't clearly faster than those that are given, though it might be."}]}}, "inhibitor_on_the_clean_surfaces": {"oxidised Ru": {"cell": "1.57 nm², 132 atoms before the gas, 1×1 k-points and 540 eV", "whole_molecule": {"held_by": "1 bond between its O and the face's Ru and 1 hydrogen bond between its H and the face's O", "shortest_distances_Å": {"its O to the face's Ru": 2.12, "its H to the face's O": 1.55}, "its_most_stretched_bond": "O–H, by 5%", "bader_charge_of_the_bound_molecule_e": 0.15, "binding_energy_eV": {"r²SCAN+rVV10": -1.56, "rev-vdW-DF2": -1.28}, "vibrations": "calculated", "desorption": {"log10_prefactor_per_second_at_400_C": 17.3, "log10_rate_constant_per_second": {"r²SCAN+rVV10": [3.4, 6.6, 8.5], "rev-vdW-DF2": [6.1, 8.6, 10.2], "optB88-vdW": [4.9, 7.7, 9.4], "spread": [2.7, 2.0, 1.7]}}}, "fastest_reaction_by_r²SCAN+rVV10_at_400_C": {"equation": "OH* + EtOH → OEt* + H₂O", "doubts": ["Some of these results are doubtful; see the notes after them."], "sort": "condensation of its O–H with the face's O–H group", "lengths_at_its_top_Å": {"O–H, parting": 0.99, "H–O, forming": 1.67, "Ru–O, forming": 3.11}, "desorption_barrier_of_the_by_product_eV": {"r²SCAN+rVV10": 1.73, "rev-vdW-DF2": 1.53, "optB88-vdW": 1.56, "spread": "0.20 eV (12%)"}, "vibrations": "calculated", "log10_prefactor_per_second_at_400_C": 12.8, "notes_on_the_results": {"doubts": ["Another proposed path, which might be lower, came to nothing in DFT."]}}, "other_reactions": [{"equation": "EtOH → OEt* + H*, by O–H scission", "doubts": ["Some of these results are doubtful; see the notes after them."], "notes_on_the_results": {"doubts": ["At 400 °C its product mostly falls back.", "Its product is only a shoulder just past the saddle, and no settled form of it was found."]}}, {"equation": "EtOH → C₂H₅O* + H*, by C–H scission", "doubts": ["Some of these results are doubtful; see the notes after them."], "notes_on_the_results": {"doubts": ["At 400 °C its product mostly falls back.", "Its reaction energy is that of a lower form of the product, to which no way was calculated."]}}]}, "SiO₂": {"cell": "1.45 nm², 101 atoms before the gas, 1×1 k-points and 540 eV", "whole_molecule": {"held_by": "1 hydrogen bond between its O and the face's H and 1 hydrogen bond between its H and the face's O", "shortest_distances_Å": {"its O to the face's H": 1.59, "its H to the face's O": 1.91}, "bader_charge_of_the_bound_molecule_e": 0.04, "binding_energy_eV": {"r²SCAN+rVV10": -1.0, "rev-vdW-DF2": -0.98, "optB88-vdW": -1.11, "HSE06-D3(BJ)": -1.01, "ωB97M-V": -0.96, "spread": "0.15 eV (15%)"}, "vibrations": "calculated", "desorption": {"log10_prefactor_per_second_at_400_C": 16.8, "log10_rate_constant_per_second": {"r²SCAN+rVV10": [8.3, 10.2, 11.4], "rev-vdW-DF2": [8.5, 10.4, 11.5], "optB88-vdW": [7.3, 9.4, 10.7], "HSE06-D3(BJ)": [8.2, 10.1, 11.3], "ωB97M-V": [8.7, 10.5, 11.6], "spread": [1.1, 0.9]}}}, "fastest_reaction_by_r²SCAN+rVV10_at_400_C": {"equation": "OH* + EtOH → OEt* + H₂O", "doubts": ["Some of these results are doubtful; see the notes after them."], "sort": "condensation of its O–H with the face's O–H group", "lengths_at_its_top_Å": {"O–H, parting": 1.16, "Si–O, forming": 1.79, "H–O, forming": 1.18}, "desorption_barrier_of_the_by_product_eV": "The products lie under 0.1 eV higher apart than where the path ended, which may be a strained state.", "vibrations": "calculated", "log10_prefactor_per_second_at_400_C": 11.5, "notes_on_the_results": {"doubts": ["A stretch of its way has no located saddle, and a higher one may lie there.", "One of its bonds parts where no saddle was located, so its saddle is that of another stage."]}}, "other_reactions": [{"equation": "EtOH → OEt* + H*, by O–H scission, opening one of the face's Si–O bonds", "notes_on_the_results": {"doubts": ["At 400 °C its product mostly falls back.", "A path with a saddle 0.37 eV lower was passed over, for its poorer product or its other stages."]}}]}}, "inhibitor_layers": {"oxidised Ru": {"form": "a layer of C₂H₅O from EtOH, held by O–Ru bonds, in place of some of the face's OH (EtOH + OH* → C₂H₅O* + H₂O)", "doubts": ["Some of these results are doubtful; see the notes after them."], "molecules_in_the_cell": 6, "molecules_per_nm2": 3.8, "height_Å": 2.5, "bonds_to_the_face": {"O–Ru": {"for_each_molecule": 2.0, "mean_Å": 2.09}}, "share_of_the_face_hidden_from_above": 0.67, "widest_opening_from_above_Å": 3.5, "widest_opening_with_one_missing_Å": 4.1, "energy_of_adding_the_first_eV": {"r²SCAN+rVV10": -0.41, "rev-vdW-DF2": -0.36, "optB88-vdW": -0.44, "spread": "0.08 eV (20%)"}, "loss_by_heat": {"equation": "C₂H₅O* → C₂H₄O + H*", "reaction_energy_with_the_by_product_in_the_gas_eV": {"r²SCAN+rVV10": 0.83, "rev-vdW-DF2": 0.8, "optB88-vdW": 0.87, "spread": "0.07 eV (8%)"}, "vibrations": "calculated", "log10_rate_per_molecule_per_second": {"r²SCAN+rVV10": [2.9, 5.2, 6.7], "rev-vdW-DF2": [3.0, 5.3, 6.7], "optB88-vdW": [2.5, 4.9, 6.4], "spread": [0.5, 0.4, 0.3]}}, "loss_by_H₂": {"equation": "C₂H₅O* + H₂ → EtOH + H*", "doubts": ["An estimate of a top's vibrations is raised by 0.07 eV at 500 K, which is the median excess of the calculated ones in like losses.", "Some of these results are doubtful; see the notes after them."], "reaction_energy_with_the_by_product_in_the_gas_eV": {"r²SCAN+rVV10": 0.3, "rev-vdW-DF2": 0.26, "optB88-vdW": 0.36, "spread": "0.10 eV (33%)"}, "vibrations": "calculated and estimated", "log10_rate_per_molecule_per_second": {"r²SCAN+rVV10": [-2.3, -0.8, 0.1], "rev-vdW-DF2": [-2.5, -1.0, 0.0], "optB88-vdW": [-1.8, -0.5, 0.5], "spread": [0.7, 0.5, 0.5]}, "notes_on_the_results": {"doubts": ["Its top has no imaginary vibration among the atoms that were moved, so it's very flat, or needs more of the face to move.", "Its saddle is very loose, or another motion's."]}}, "notes_on_the_results": {"doubts": ["Its first molecule's energy is -0.41 eV in r²SCAN+rVV10, where the separate calculation of its reactions on the clean face gave +0.47, at another site or in another pose or cell.", "The program warned of the cell with 5 molecules (changed order).", "The program warned of the cell with 6 molecules (changed order)."]}}, "SiO₂": {"form": "a layer of C₂H₅O from EtOH, held by O–Si bonds, in place of some of the face's OH (EtOH + OH* → C₂H₅O* + H₂O)", "molecules_in_the_cell": 5, "molecules_per_nm2": 3.4, "height_Å": 2.1, "bonds_to_the_face": {"O–Si": {"for_each_molecule": 1.0, "mean_Å": 1.61}}, "hydrogen_bonds": {"the face's O–H to its O": {"for_each_molecule": 0.2, "mean_Å": 2.04}}, "share_of_the_face_hidden_from_above": 0.62, "widest_opening_from_above_Å": 4.2, "widest_opening_with_one_missing_Å": 4.8, "face's_protons_left_in_the_cell": {"O–H": 1}, "energy_of_adding_the_first_eV": {"r²SCAN+rVV10": -0.2, "rev-vdW-DF2": -0.21, "optB88-vdW": -0.29, "HSE06-D3(BJ)": -0.23, "ωB97M-V": -0.24, "spread": "0.09 eV (45%)"}, "loss_by_heat": {"equation": "C₂H₅O* + H* → EtOH", "doubts": ["Some of these results are doubtful; see the notes after them."], "reaction_energy_with_the_by_product_in_the_gas_eV": {"r²SCAN+rVV10": 2.22, "rev-vdW-DF2": 2.04, "optB88-vdW": 2.22, "HSE06-D3(BJ)": 2.13, "ωB97M-V": 2.23, "spread": "0.19 eV (9%)"}, "vibrations": "calculated", "log10_rate_per_molecule_per_second": {"r²SCAN+rVV10": [-3.4, 0.7, 3.0], "rev-vdW-DF2": [-1.8, 1.7, 3.7], "optB88-vdW": [-3.4, 0.9, 3.3], "HSE06-D3(BJ)": [-2.7, 0.9, 3.1], "ωB97M-V": [-3.6, 0.3, 2.6], "spread": [1.8, 1.1]}, "notes_on_the_results": {"doubts": ["Another proposed path, which might be lower, came to nothing in DFT.", "The step C₂H₅O* + H* → EtOH uses up a cell's 1 remaining acidic H, so by itself it can take at most 1 of its 5 molecules, and only thins the layer."]}}, "loss_by_H₂": {"equation": "C₂H₅O* + H₂ → EtOH + H*", "doubts": ["Some of these results are doubtful; see the notes after them."], "reaction_energy_with_the_by_product_in_the_gas_eV": {"r²SCAN+rVV10": 1.33, "rev-vdW-DF2": 1.22, "optB88-vdW": 1.37, "HSE06-D3(BJ)": 1.21, "ωB97M-V": 1.31, "spread": "0.16 eV (12%)"}, "vibrations": "calculated", "log10_rate_per_molecule_per_second": {"r²SCAN+rVV10": [-17.4, -12.7, -9.7], "rev-vdW-DF2": [-16.9, -12.3, -9.4], "optB88-vdW": [-17.4, -12.7, -9.7], "HSE06-D3(BJ)": [-17.2, -12.5, -9.5], "ωB97M-V": [-18.4, -13.4, -10.3], "spread": [1.1, 0.9]}, "notes_on_the_results": {"doubts": ["One of its bonds parts where no saddle was located, so its saddle is that of another stage."]}}, "notes_on_the_results": {"doubts": ["By r²SCAN+rVV10 this form wouldn't be taken up in 100 s at 100 Pa and then stay for a second, between 100 and 300 °C, so the layer may not form."]}}}, "precursor_on_a_full_layer": {"oxidised Ru": {"note": "These take the layer as given, though r²SCAN+rVV10 doesn't show it to stay at 250 or 400 or 550 °C.", "cell": "1.57 nm², with 168 atoms in the slab and its layer, 1×1 k-points and a cutoff of 540 eV", "doubts": ["Some of these results are doubtful; see the notes after them."], "whole_molecule": {"held_by": "the charge that it has traded with the surface, with no bond or hydrogen bond, going by distances", "shortest_distances_Å": {"its Cl to an inhibitor's H": 2.59}, "height_of_its_Mo_above_the_undisturbed_layer's_highest_heavy_atom_Å": 0.9, "bader_charge_of_the_bound_molecule_e": -0.45, "binding_energy_eV": {"r²SCAN+rVV10": -1.11, "rev-vdW-DF2": -0.76, "optB88-vdW": -1.02, "spread": "0.35 eV (32%)"}, "vibrations": "estimated", "desorption": {"log10_prefactor_per_second_at_400_C": 16.8, "log10_rate_constant_per_second": {"r²SCAN+rVV10": [7.5, 9.6, 10.9], "rev-vdW-DF2": [10.9, 12.2, 13.1], "optB88-vdW": [8.4, 10.3, 11.5], "spread": [3.4, 2.6, 2.2]}}}, "other_reactions": [{"equation": "MoCl₅ → its products* (Mo–Cl parted)", "doubts": ["Some of these results are doubtful; see the notes after them."], "r²SCAN+rVV10": {"reaction_energy_eV": -1.74}, "notes_on_the_results": {"doubts": ["No barrier was found.", "At 400 °C its product mostly falls back.", "That nothing hinders its way from the gas is the learned potential's finding alone."]}}], "notes_on_the_results": {"doubts": ["The bound precursor is partly or wholly an ion, with no bond to the face or the layer. Such ions repel, so this binding holds only for about one to a cell, and doesn't show that they would fill the sites. No hybrid checked that transfer of charge, which semilocal functionals tend to overstate."]}}, "SiO₂": {"note": "These take the layer as given, though r²SCAN+rVV10 doesn't show it to stay at 250 or 400 or 550 °C.", "cell": "1.45 nm², with 131 atoms in the slab and its layer, 1×1 k-points and a cutoff of 540 eV", "not_searched": ["The clean face's reaction MoCl₅ → MoCl₄* + Cl* wasn't searched here."], "whole_molecule": {"held_by": "no bond or hydrogen bond, going by distances", "shortest_distances_Å": {"its Cl to an inhibitor's H": 2.81}, "height_of_its_Mo_above_the_undisturbed_layer's_highest_heavy_atom_Å": 0.0, "bader_charge_of_the_bound_molecule_e": 0.0, "binding_energy_eV": {"r²SCAN+rVV10": -0.63, "rev-vdW-DF2": -0.55, "optB88-vdW": -0.85, "HSE06-D3(BJ)": -0.81, "spread": "0.30 eV (48%)"}, "vibrations": "estimated", "desorption": {"log10_prefactor_per_second_at_400_C": 16.5, "log10_rate_constant_per_second": {"r²SCAN+rVV10": [11.9, 13.0, "at once"], "rev-vdW-DF2": [12.6, "at once", "at once"], "optB88-vdW": [9.7, 11.2, 12.2], "HSE06-D3(BJ)": [10.1, 11.6, 12.4], "spread": [2.9, null, null]}}}, "fastest_reaction_by_r²SCAN+rVV10_at_400_C": {"equation": "[C₂H₅O]* + MoCl₅ → Cl* + [C₂H₅O]MoCl₄, where the inhibitor's group is in square brackets", "sort": "an attack at the O that anchors the inhibitor, with a ligand going to the face's Si", "lengths_at_its_top_Å": {"Mo–Cl, parting": 2.57, "O–Si, parting": 2.4, "Mo–O, forming": 1.91, "Cl–Si, forming": 2.2}, "reaction_energy_with_the_by_product_in_the_gas_eV": {"r²SCAN+rVV10": -0.01, "rev-vdW-DF2": 0.01, "optB88-vdW": 0.09, "HSE06-D3(BJ)": -0.03, "spread": "0.12 eV"}, "desorption_barrier_of_the_by_product_eV": {"r²SCAN+rVV10": 0.77, "rev-vdW-DF2": 0.71, "optB88-vdW": 1.03, "HSE06-D3(BJ)": 0.89, "spread": "0.32 eV (42%)"}, "vibrations": "calculated and estimated", "log10_prefactor_per_second_at_400_C": 11.1}, "other_reactions": [{"equation": "O–H* + MoCl₅ → O–MoCl₄* + HCl", "doubts": ["Some of these results are doubtful; see the notes after them."], "r²SCAN+rVV10": {"reaction_energy_with_the_by_product_in_the_gas_eV": 0.05}, "notes_on_the_results": {"doubts": ["Other bonds changed too, or an inhibitor was pushed up, and the energies include that."]}}]}}, "precursor_on_a_layer_with_one_molecule_missing": {"oxidised Ru": {"note": "These take the layer as given, though r²SCAN+rVV10 doesn't show it to stay at 250 or 400 or 550 °C.", "cell": "1.57 nm², with 162 atoms in the slab and its layer, 1×1 k-points and a cutoff of 540 eV", "whole_molecule": {"held_by": "bonding of its Cl to the face's Ru", "shortest_distances_Å": {"its Cl to the face's Ru": 2.55}, "height_of_its_Mo_above_the_undisturbed_layer's_highest_heavy_atom_Å": 0.1, "bader_charge_of_the_bound_molecule_e": -0.46, "binding_energy_eV": {"r²SCAN+rVV10": -1.29, "rev-vdW-DF2": -0.94, "optB88-vdW": -1.2, "spread": "0.35 eV (27%)"}, "vibrations": "estimated", "desorption": {"log10_prefactor_per_second_at_400_C": 19.0, "log10_rate_constant_per_second": {"r²SCAN+rVV10": [7.1, 9.8, 11.5], "rev-vdW-DF2": [10.5, 12.4, "at once"], "optB88-vdW": [8.0, 10.4, 12.0], "spread": [3.4, 2.6, null]}}}, "fastest_reaction_by_r²SCAN+rVV10_at_400_C": {"equation": "[C₂H₅O]* + MoCl₅ → Cl* + [C₂H₅O]MoCl₄, where the inhibitor's group is in square brackets", "doubts": ["Some of these results are doubtful; see the notes after them."], "sort": "an attack at the O that anchors the inhibitor, with a ligand going to the face's Ru", "lengths_at_its_top_Å": {"Mo–Cl, parting": 2.32, "Mo–O, forming": 2.3}, "reaction_energy_with_the_by_product_in_the_gas_eV": {"r²SCAN+rVV10": -0.8, "rev-vdW-DF2": -0.61, "optB88-vdW": -0.59, "spread": "0.21 eV (26%)"}, "vibrations": "estimated", "log10_prefactor_per_second_at_400_C": 13.2, "notes_on_the_results": {"doubts": ["Its saddle wasn't followed down to the reactants and the products.", "In the learned potential its products didn't keep the equation's bonds while they lay together on the surface, so only their energy apart is given."]}}, "other_reactions": [{"equation": "MoCl₅ → MoCl₄* + Cl*", "doubts": ["Some of these results are doubtful; see the notes after them."], "r²SCAN+rVV10": {"reaction_energy_eV": -1.84}, "notes_on_the_results": {"doubts": ["At 400 °C its product mostly falls back.", "Other bonds changed too, or an inhibitor was pushed up, and the energies include that."]}}]}, "SiO₂": {"note": "These take the layer as given, though r²SCAN+rVV10 doesn't show it to stay at 250 or 400 or 550 °C.", "cell": "1.45 nm², with 125 atoms in the slab and its layer, 1×1 k-points and a cutoff of 540 eV", "not_searched": ["The clean face's reaction MoCl₅ → MoCl₄* + Cl* wasn't searched here."], "whole_molecule": {"held_by": "bonding of its Mo to the face's O", "shortest_distances_Å": {"its Mo to the face's O": 2.25}, "bader_charge_of_the_bound_molecule_e": -0.09, "binding_energy_eV": {"r²SCAN+rVV10": -1.08, "rev-vdW-DF2": -0.94, "optB88-vdW": -1.16, "HSE06-D3(BJ)": -1.12, "spread": "0.22 eV (20%)"}, "vibrations": "estimated", "desorption": {"log10_prefactor_per_second_at_400_C": 17.6, "log10_rate_constant_per_second": {"r²SCAN+rVV10": [7.7, 9.9, 11.3], "rev-vdW-DF2": [9.0, 11.0, 12.2], "optB88-vdW": [6.9, 9.3, 10.8], "HSE06-D3(BJ)": [7.4, 9.7, 11.1], "spread": [2.1, 1.7]}}}, "other_reactions": [{"equation": "[C₂H₅O]* + MoCl₅ → Cl* + [C₂H₅O]MoCl₄, where the inhibitor's group is in square brackets", "r²SCAN+rVV10": {"reaction_energy_with_the_by_product_in_the_gas_eV": -0.03}}]}}, "comparison": {"about": "These are calculated steps on ideal slabs, and no forecast of whether or where a film grows, even where the methods agree. A rule that we built on such steps called 22 of 50 published cases of selective deposition rightly (44%), where always saying “no selectivity” gets 25. What follows comes from the same states as the rates above. The precursor's uptake is how often an empty site gains it for at least a second. Where the bound molecule stays that long, every collision is assumed to count, less any that a calculated saddle before that state turns back. Otherwise it's the collisions times the chance of its likeliest reaction that leaves its central atom there. It has a range where a product can fall back or carry that atom off, or where the whole molecule, if it ignored its neighbours, would fill most sites but leaves within a second, as the further step that uses that state up takes a second or no time. Where r²SCAN+rVV10 has a by-product leave within that second, its calculated exit is the further step, and gives no range. By our own criterion the inhibitor stays where a lone molecule takes the layer's form within 100 s at 100 Pa, and then can't return to the gas within a second. A form that loses an H to a metal, or an acidic one to a bare metallic nitride's N or a metal's adsorbed O (whose hop to the metal is assumed), stays instead unless it's over 0.2 eV uphill in free energy, with that H adsorbed or gone as H₂ at 0.1 Pa, and always where we lack the H's energy. The layer is then taken to be complete, unless heat removes one of its molecules, or takes one over the top of a scission on a metal (other than a β hydrogen's), within a second, which may only thin it, and the precursor then has no rate. Nor has it where a form that wouldn't last crosses such a top, or loses one of two fragments other than H, sooner than it returns to the gas. Otherwise, where no form stays the surface is taken to be clean, though a few molecules may still break there, and where only another form does, whose layer wasn't calculated, the precursor has no rate. A layer is full by our own cut-off on what a further molecule gains, and a missing molecule's site is as it was before the inhibitor came. Further bonds, cross-links and reactions of a molecule's leftover ligands are left out, and only a few sorts of loss were searched. A form that has given off a by-product is assumed not to return, though on a hydroxylated oxide it might, by taking a neighbouring OH's proton.", "the_inhibitor's_fate": {"oxidised Ru": {"r²SCAN+rVV10": ["thins or decomposes", "thins or decomposes", "thins or decomposes"], "rev-vdW-DF2": ["thins or decomposes", "thins or decomposes", "thins or decomposes"], "optB88-vdW": ["thins or decomposes", "thins or decomposes", "thins or decomposes"]}, "SiO₂": {"r²SCAN+rVV10": ["reacts too slowly to stay", "is thinned by heat", "is thinned by heat"], "rev-vdW-DF2": ["reacts too slowly to stay", "reacts too slowly to stay", "is thinned by heat"], "optB88-vdW": ["reacts too slowly to stay", "is thinned by heat", "is thinned by heat"], "HSE06-D3(BJ)": ["reacts too slowly to stay", "reacts too slowly to stay", "reacts too slowly to stay"], "ωB97M-V": ["reacts too slowly to stay", "reacts too slowly to stay", "reacts too slowly to stay"]}}, "log10_of_the_precursor's_uptake_on_oxidised Ru_over_that_on_SiO₂": {"without the inhibitor": {"r²SCAN+rVV10": [1.0, 1.8, "0.1 to 2.2"], "rev-vdW-DF2": [2.0, "-0.5 to 2.5", "-3.0 to 2.8"], "optB88-vdW": [0.0, "-0.8 to 0.4", "-3.3 to 1.0"], "spread": [2.0, 2.6, 3.4]}}, "at_400_C": {"the inhibitor": "By r²SCAN+rVV10, on oxidised Ru the inhibitor thins or decomposes, and on SiO₂ it is thinned by heat. On oxidised Ru heat removes a better-held molecule of the layer in about 10^-5 s (C₂H₅O* → C₂H₄O + H*, +0.8 eV). What that leaves can differ from the calculated gap. On oxidised Ru H₂ removes a better-held molecule of the layer in very roughly 10^1 s (C₂H₅O* + H₂ → EtOH + H*, +0.3 eV). What that leaves can differ from the calculated gap. On SiO₂ heat removes a better-held molecule of the layer in very roughly 10^-1 s (C₂H₅O* + H* → EtOH, +2.2 eV), but that uses up the acidic H, and so only thins it. What that leaves can differ from the calculated gap. By rev-vdW-DF2, HSE06-D3(BJ) and ωB97M-V, on SiO₂ it reacts too slowly to stay.", "without the inhibitor": "By r²SCAN+rVV10, on oxidised Ru the precursor binds by 2.7 eV and stays, and is assumed to be taken up at every collision, which is an upper limit, as any barrier on its way in is left out. On oxidised Ru the face has to rearrange to reach its bound state. On SiO₂ the precursor is taken up by reacting (O–H* + MoCl₅ → O–MoCl₄* + HCl), at about 10^2 s⁻¹. On SiO₂ that reaction may have an easier way than the one that is given, so the rate may be too low. Its calculated uptake is at least tenfold faster on oxidised Ru by r²SCAN+rVV10, but left undecided between the two by rev-vdW-DF2, but within tenfold on the two by optB88-vdW. It's over 1 s⁻¹ on both by all 3 methods."}}, "run_times": {"about": "Measured hours of all the calculations that this pair draws on, most of which other records share. A card is a GPU.", "programs": ["dft", "dft", "PET-MAD-S 1.6.0", "PET-OMat-S 1.0.0", "dft-python", "simple-dftd3 1.7"], "r²SCAN+rVV10": {"core_hours": 4318.94, "card_hours": 1.9}, "rev-vdW-DF2": {"core_hours": 196.99}, "optB88-vdW": {"core_hours": 221.1}, "HSE06-D3(BJ)": {"core_hours": 1.73, "card_hours": 0.27}, "ωB97M-V": {"core_hours": 0.88, "card_hours": 0.2}, "searches, and other runs": {"core_hours": 1300.77, "card_hours": 0.29}}}